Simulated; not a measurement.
{"formula": "SrCaZnGe", "space_group": "F-43m", "property": "relaxed structure and formation energy", "method": {"name": "r²SCAN", "program": "dft", "known_error": "On alloys and other crystals with few anions or none in our tests, it missed measured formation enthalpies by 0.05 eV per atom and volumes by 1.5% on average. Its competing phases and elements may have used any of our builds. Put on one zero, their energies agreed within 0.13 meV per atom in nine of ten, but about one magnetic run in fifty ended in another state."}, "notes": ["A learned potential took the relaxation's first steps, and DFT finished it. No distortion of lower symmetry was looked for, except any that an order of spins or orbitals brings, so the crystal may be unstable against one.", "The hull is built from a list of measured and predicted phases of these elements, in the same method. Most of those were relaxed by a learned potential and then loosely by DFT, which in a few left the potential's cell as it was.", "The formation energy is relative to fcc Sr (ferromagnetic in r²SCAN, unlike the real metal; the moments lower that metal by about 8 meV per Sr atom), fcc Ca, hcp Zn and diamond Ge.", "Our list of phases has no other structure of this formula, so none was compared."], "caution": "Some of these results are doubtful; see the notes after them.", "structure": {"cell": {"a": 7.479}, "sites": [["Sr", "4a", 0, 0, 0], ["Ca", "4b", 0.5, 0.5, 0.5], ["Zn", "4c", 0.25, 0.25, 0.25], ["Ge", "4d", 0.75, 0.75, 0.75]], "relaxed_in": "r²SCAN", "before_relaxation": {"source": "a calculated one from the Alexandria database", "space_group": "F-43m", "cell": {"a": 7.532}, "sites": [["Sr", "4a", 0, 0, 0], ["Ca", "4b", 0.5, 0.5, 0.5], ["Zn", "4c", 0.25, 0.25, 0.25], ["Ge", "4d", 0.75, 0.75, 0.75]]}}, "values": {"formation_energy_eV_per_atom": -0.465, "energy_above_hull_meV_per_atom": 136, "cohesive_energy_eV_per_atom": 2.77, "band_gap_eV": 0.0, "states_at_fermi_level_per_eV_per_atom": 0.07, "unenhanced_sommerfeld_coefficient_mJ_per_K2_per_mol_of_atoms": 0.16, "density_g_per_cm3": 4.22, "volume_Å3_per_atom": 26.14, "magnetic_order": "none", "dimensions_of_bonding": 3, "is_polar": false, "nearest_neighbours_Å": {"Ca–Zn": 3.24, "Sr–Ge": 3.24, "Sr–Zn": 3.24}, "neighbours": {"Sr": "4 Ge at 3.24 Å, 4 Zn at 3.24 Å and 6 Ca at 3.74 Å", "Ca": "4 Zn at 3.24 Å, 4 Ge at 3.24 Å and 6 Sr at 3.74 Å", "Zn": "4 Sr at 3.24 Å and 4 Ca at 3.24 Å", "Ge": "4 Sr at 3.24 Å and 4 Ca at 3.24 Å"}, "shortest_distances_of_other_pairs_Å": {"Zn–Ge": 3.74}, "lowest_mixture_of_other_formulas": [{"formula": "SrCaGe", "space_group": "Pnma", "share_of_atoms": 0.5, "formation_energy_eV_per_atom": -0.728, "structure_is_from": "the Materials Project"}, {"formula": "CaZn2", "space_group": "Imma", "share_of_atoms": 0.25, "formation_energy_eV_per_atom": -0.318, "structure_is_from": "the Materials Project"}, {"formula": "SrZnGe", "space_group": "P6_3/mmc", "share_of_atoms": 0.25, "formation_energy_eV_per_atom": -0.63, "structure_is_by_analogy": true}], "energy_above_that_mixture_meV_per_atom": 136}, "notes_on_the_results": {"notes": ["The states at the Fermi level are averaged over about 0.1 eV. Its bands overlap so little that this average may be what gives it most of them, so they and the Sommerfeld coefficient are only rough.", "No moments survive from a start with parallel spins.", "Any gap is under 0.05 eV, as the valence and conduction bands touch or nearly do.", "Its bands, in r²SCAN, touch or overlap only slightly, and that functional can close a real gap."]}, "run_times": {"relaxation_and_ground_state": ["The learned potential PET-MAD, first guess at the structure, which DFT may not use (4 atoms): 15 s on 4 vCPUs (AMD EPYC).", "r²SCAN single point, 3 runs (4 atoms): from 5 s (7×7×7 k-mesh, light settings) to 8 s (5×5×5 k-mesh, spin-polarised) on 4 vCPUs, summing to 20 s.", "r²SCAN relaxation, 2 runs (4 atoms, 4 steps): 8 s (7×7×7 k-mesh) and 15 s (2,000 k-points) on 4 vCPUs (Intel Xeon).", "r²SCAN single point with band energies, 4 runs (4 atoms, 432 k-points): from 5 s (bands at 18 k-points) to 22 s (bands at 236 k-points) on 4 vCPUs, summing to 44 s.", "Together these used 6.8 vCPU-minutes."]}}